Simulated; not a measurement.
{"material": "amorphous SiO₂/largely crystalline HfO₂ with an oxide layer of 50% Sc and 50% Tc", "family": "dipole layers between amorphous silica and largely crystalline hafnia", "design": {"dopant": "Sc", "codopant": "Tc", "share": 50}, "added_cations_1e14_per_cm2": {"Sc": 3.63, "Tc": 3.63}, "method": "Learned potentials made this structure. NEP89 quenched the two films, and PET-MAD relaxed them, and then, with every mass set to 25 u, melted the middle of the stack at 5000 K, held it at 3200 K for 4.5 ps, cooled it to 1400 K in 9 ps and then to 100 K, and relaxed it. r²SCAN at 500 eV (PAW, Γ point, dipole correction) then relaxed it for up to 12 steps, towards 0.12 eV/Å. Atoms tagged 0 stayed where the potentials put them, and those tagged 2 moved as one body. The undoped stacks' and crystalline oxides' values were calculated beforehand in the DFT code, with the same PAW files. A threshold shift is the vacuum step of a blank, which is the same stack with a layer of HfO₂, less this stack's. In trials with Tc alone, no chain of bonds joined the silica to the hafnia in 8 of 11 cells. The shift of such a cell is that of two separate faces with the oxide between them, and not of a bonded gate stack.", "check_against_measurements": "This method missed its check: for six elements, differences between mean shifts were 0.32 V off, where 0.25 was allowed and predicting no change gives 0.44. That supports a large change's direction, and not its size. The other quantities are unchecked. Measured with Sc alone, in other stacks: −0.05 V for a whole film of its oxide, with fixed charge taken out (Adachi et al., ECS Transactions 11(4), 157, 2007). No measured shift was compared for Tc.", "limits": "There is no silicon channel, gate metal or fixed charge, and the layer was put at the interface by hand. The potentials have no explicit long-range electrostatics. PET-MAD's energies favour large dipoles more than r²SCAN's do, so it probably exaggerates differences between layers. The slab's free faces can set its gap. The melt's height is fixed by an assumed volume for each oxide, which the added thickness mostly repeats.", "note": "This is one small glass. Its step scatters from glass to glass by 0.6 to 1.2 V, depending on the layer, so only the mean of many is a prediction. A state's shares are as the DFT code divides it among the atoms, and another division would give other shares.", "zero_of_the_shifts": "The blank only adds HfO₂ to HfO₂, which should shift nothing, yet its vacuum step lies 0.26 ± 0.05 V from that of the stack with no layer, for an unknown cause. So the zero of these shifts is unsure by about that much, and those from the blank were mostly more negative than the measured ones. This layer's mean shift is negative from the blank and positive from the stack with no layer, so the calculation doesn't show which way it moves a threshold.", "threshold_shift_of_all_cells_V": {"mean": -0.241, "standard_error": 0.084, "cells": 105, "mean_from_the_stack_with_no_layer": 0.039}, "r2SCAN": {"vacuum_step_hafnia_less_silica_eV": -0.611, "slab_gap_eV": 0.404, "highest_filled_state_shares": {"Si": 0.0, "O": 0.94, "Hf": 0.06, "Sc": 0.0, "Tc": 0.0}, "lowest_empty_state_shares": {"Si": 0.0, "O": 0.45, "Hf": 0.01, "Sc": 0.0, "Tc": 0.53}, "threshold_shift_V": -0.929, "largest_force_left_eV_per_angstrom": 0.24, "dopants": {"Sc": {"effective_coordination_number": 5.13, "oxygen_bond_angstrom": 2.08, "share_of_its_oxygens_on_Si": 0.65, "share_of_its_oxygens_on_Hf": 0.45}, "Tc": {"effective_coordination_number": 4.12, "oxygen_bond_angstrom": 1.762, "share_of_its_oxygens_on_Si": 0.19, "share_of_its_oxygens_on_Hf": 0.44}}, "Si_O_Si_bridges": 39, "oxygens_on_one_Si": 18, "O_O_bonds": 1}, "structure_from_the_learned_potentials": {"cell_angstrom": [10.5, 10.5, 31.0], "elements": "Si O Si O O O O Si Si Si O Si Si O O O O O Si O O O Si Si O O Si O O Si Si O Si O O O O O Si O O Si O O O O O Si Si O O O O Si Si O O O O O O Si Si O O O O Si O Si O O O Hf Hf O Hf Hf O Hf Hf O O O O O O O O O Hf Hf Hf O O O O O O O Hf Hf Hf Hf O O O O Hf O O O Hf O O Hf O O O O O Hf O O O O O Hf O O O O Hf O Hf Hf Hf Hf O O O O O Hf Sc O O O O O O O O Tc O Sc O O O O Tc Tc Sc O O O Tc O Sc O O O", "tags": "1111100100001101100111010101011000010011100001010010110000011100101110112221112112112111112221111212111212121111121222121121221211121111121112211111111111111111111111111111", "positions_angstrom": [[6.567, 6.798, 9.93], [8.617, 9.372, 12.644], [3.318, 3.288, 10.422], [2.591, 8.003, 17.666], [9.547, 1.317, 12.336], [4.228, 0.771, 6.172], [3.615, 0.023, 8.526], [0.605, 6.72, 10.202], [8.544, 1.323, 6.288], [1.654, 8.799, 6.792], [7.317, 7.693, 6.269], [6.32, 3.353, 6.324], [3.479, 4.114, 16.522], [7.142, 3.26, 10.204], [10.498, 6.438, 8.713], [6.735, 5.66, 11.049], [0.464, 5.354, 11.062], [3.289, 8.769, 6.623], [4.272, 9.977, 7.142], [7.473, 8.062, 10.544], [1.112, 9.477, 15.992], [10.367, 5.878, 13.54], [1.027, 1.058, 6.003], [6.202, 2.222, 9.38], [3.034, 5.487, 8.189], [7.004, 0.775, 9.572], [7.544, 6.204, 6.912], [10.147, 7.798, 10.975], [8.376, 9.32, 8.152], [5.441, 10.423, 17.797], [10.285, 4.687, 12.351], [3.107, 3.1, 7.298], [0.102, 6.146, 7.133], [7.594, 2.522, 5.739], [7.888, 10.376, 5.872], [1.541, 0.858, 13.754], [9.104, 5.886, 6.605], [1.35, 9.315, 8.334], [0.881, 0.354, 15.197], [9.336, 10.125, 10.308], [2.221, 7.01, 10.142], [2.081, 4.222, 7.833], [1.308, 1.248, 7.609], [0.946, 4.78, 6.826], [2.177, 1.953, 5.225], [2.798, 2.66, 11.841], [8.712, 1.345, 7.932], [7.221, 4.193, 11.52], [7.343, 9.203, 6.872], [6.665, 4.953, 6.331], [5.407, 8.761, 17.741], [1.139, 9.95, 5.745], [7.512, 0.976, 14.152], [3.525, 6.117, 9.645], [8.544, 0.18, 9.056], [5.803, 9.532, 7.264], [6.145, 2.661, 7.802], [0.892, 7.412, 6.484], [7.179, 6.339, 8.49], [0.629, 3.443, 12.9], [1.987, 3.503, 9.382], [8.834, 0.36, 13.365], [2.012, 0.276, 8.72], [4.918, 3.121, 5.487], [3.81, 4.844, 10.625], [10.025, 1.533, 5.643], [1.604, 0.692, 10.196], [8.844, 8.772, 11.128], [4.639, 2.413, 9.915], [3.613, 2.255, 5.998], [4.93, 6.998, 9.668], [8.757, 4.339, 12.05], [2.045, 9.687, 23.926], [9.051, 8.016, 25.056], [0.312, 5.579, 23.448], [2.057, 1.003, 20.195], [9.108, 2.607, 22.856], [1.934, 1.687, 18.211], [9.061, 4.59, 23.954], [7.13, 4.46, 20.166], [5.404, 7.451, 21.161], [7.302, 6.771, 25.184], [5.515, 1.153, 21.049], [9.788, 7.49, 18.66], [5.55, 1.624, 24.63], [1.478, 1.518, 16.201], [3.73, 8.766, 21.178], [8.806, 9.238, 17.202], [0.394, 6.157, 21.522], [5.284, 3.899, 20.741], [3.792, 0.288, 24.463], [7.294, 0.288, 24.475], [5.549, 8.024, 25.05], [3.191, 3.285, 17.887], [3.837, 3.51, 22.851], [4.362, 7.731, 15.595], [0.363, 1.161, 22.609], [3.804, 9.21, 25.766], [6.541, 8.921, 20.508], [9.052, 1.62, 24.646], [0.269, 10.425, 20.738], [9.244, 2.399, 18.761], [7.85, 0.223, 16.229], [3.812, 5.583, 23.446], [3.718, 6.14, 21.501], [2.051, 1.624, 24.628], [7.406, 3.634, 22.24], [2.041, 7.117, 23.25], [8.0, 8.29, 18.885], [3.503, 1.035, 22.545], [6.357, 6.545, 16.504], [1.948, 5.956, 19.542], [2.043, 2.716, 22.86], [5.562, 4.596, 23.943], [7.414, 6.228, 18.803], [0.291, 0.286, 24.473], [5.542, 7.116, 23.244], [3.802, 6.769, 25.187], [4.724, 6.744, 19.229], [0.297, 9.206, 25.775], [1.402, 8.965, 19.554], [7.414, 0.547, 20.539], [7.291, 9.209, 25.775], [9.728, 0.206, 14.797], [2.061, 4.594, 23.945], [0.302, 6.765, 25.193], [7.509, 1.096, 22.584], [7.317, 5.58, 23.446], [0.263, 3.689, 22.295], [0.171, 0.492, 18.467], [8.609, 1.801, 16.967], [5.551, 9.689, 23.914], [3.815, 0.19, 20.723], [0.668, 8.952, 21.904], [0.667, 4.598, 20.275], [0.358, 8.935, 17.831], [5.573, 2.686, 22.656], [2.048, 8.019, 25.055], [6.945, 6.076, 21.426], [9.327, 1.514, 20.696], [9.167, 4.166, 20.074], [9.055, 7.113, 23.248], [9.045, 9.683, 23.929], [1.851, 7.563, 21.116], [6.35, 2.698, 14.412], [4.301, 2.476, 14.58], [7.186, 4.19, 15.591], [8.933, 9.589, 20.138], [8.804, 4.314, 17.66], [2.327, 3.621, 20.816], [6.37, 3.581, 12.736], [7.032, 8.954, 15.036], [4.756, 3.268, 15.73], [6.056, 7.53, 15.013], [0.94, 6.579, 16.201], [3.682, 4.788, 19.834], [0.653, 3.124, 18.69], [7.351, 2.401, 19.55], [6.122, 6.671, 13.583], [4.093, 0.446, 18.563], [7.318, 5.033, 17.16], [4.11, 7.367, 17.531], [2.331, 2.84, 13.928], [3.975, 5.518, 17.115], [5.817, 0.585, 16.373], [6.131, 4.176, 18.091], [10.265, 5.721, 15.351], [6.941, 10.488, 18.498], [0.93, 1.504, 11.814], [2.427, 4.216, 15.334], [10.282, 4.09, 15.702], [8.762, 6.354, 15.895]]}, "structure_after_r2SCAN": {"cell_angstrom": [10.5, 10.5, 31.0], "elements": "Si O Si O O O O Si Si Si O Si Si O O O O O Si O O O Si Si O O Si O O Si Si O Si O O O O O Si O O Si O O O O O Si Si O O O O Si Si O O O O O O Si Si O O O O Si O Si O O O Hf Hf O Hf Hf O Hf Hf O O O O O O O O O Hf Hf Hf O O O O O O O Hf Hf Hf Hf O O O O Hf O O O Hf O O Hf O O O O O Hf O O O O O Hf O O O O Hf O Hf Hf Hf Hf O O O O O Hf Sc O O O O O O O O Tc O Sc O O O O Tc Tc Sc O O O Tc O Sc O O O", "tags": "1111100100001101100111010101011000010011100001010010110000011100101110112221112112112111112221111212111212121111121222121121221211121111121112211111111111111111111111111111", "positions_angstrom": [[6.554, 6.811, 9.912], [8.653, 9.398, 12.552], [3.349, 3.335, 10.402], [2.666, 8.047, 17.34], [9.531, 1.403, 12.116], [4.228, 0.771, 6.172], [3.615, 0.023, 8.526], [0.628, 6.717, 10.182], [8.544, 1.323, 6.288], [1.654, 8.799, 6.792], [7.317, 7.693, 6.269], [6.32, 3.353, 6.324], [3.458, 4.315, 16.282], [7.202, 3.285, 10.138], [10.498, 6.438, 8.713], [6.676, 5.656, 11.014], [0.482, 5.335, 11.018], [3.289, 8.769, 6.623], [4.272, 9.977, 7.142], [7.491, 8.053, 10.516], [1.349, 9.798, 15.817], [10.306, 6.032, 13.42], [1.027, 1.058, 6.003], [6.224, 2.234, 9.377], [3.034, 5.487, 8.189], [7.02, 0.781, 9.594], [7.544, 6.204, 6.912], [10.169, 7.774, 10.967], [8.376, 9.32, 8.152], [5.467, 10.717, 17.372], [10.237, 4.75, 12.305], [3.107, 3.1, 7.298], [0.102, 6.146, 7.133], [7.594, 2.522, 5.739], [7.888, 10.376, 5.872], [1.579, 0.918, 13.466], [9.104, 5.886, 6.605], [1.35, 9.315, 8.334], [0.926, 0.539, 14.91], [9.395, 10.092, 10.246], [2.234, 7.026, 10.13], [2.081, 4.222, 7.833], [1.308, 1.248, 7.609], [0.946, 4.78, 6.826], [2.177, 1.953, 5.225], [2.771, 2.771, 11.808], [8.712, 1.345, 7.932], [7.194, 4.198, 11.47], [7.343, 9.203, 6.872], [6.665, 4.953, 6.331], [5.25, 9.095, 17.133], [1.139, 9.95, 5.745], [7.554, 1.007, 13.942], [3.539, 6.15, 9.62], [8.544, 0.18, 9.056], [5.803, 9.532, 7.264], [6.145, 2.661, 7.802], [0.892, 7.412, 6.484], [7.179, 6.339, 8.49], [0.539, 3.527, 12.925], [1.992, 3.512, 9.38], [8.868, 0.427, 13.15], [2.012, 0.276, 8.72], [4.918, 3.121, 5.487], [3.846, 4.883, 10.59], [10.025, 1.533, 5.643], [1.636, 0.697, 10.186], [8.876, 8.754, 11.061], [4.67, 2.44, 9.932], [3.613, 2.255, 5.998], [4.929, 7.044, 9.628], [8.71, 4.435, 12.023], [2.073, 9.86, 23.516], [9.079, 8.189, 24.646], [0.34, 5.752, 23.038], [2.084, 1.219, 19.837], [9.138, 2.778, 22.446], [1.911, 1.826, 17.855], [9.088, 4.763, 23.544], [7.141, 4.545, 19.824], [5.436, 7.656, 20.801], [7.33, 6.944, 24.774], [5.54, 1.306, 20.65], [9.898, 7.577, 18.478], [5.577, 1.797, 24.221], [1.421, 1.859, 15.767], [3.778, 8.959, 20.813], [8.96, 9.307, 16.923], [0.433, 6.346, 21.129], [5.286, 4.053, 20.322], [3.82, 0.461, 24.053], [7.321, 0.461, 24.065], [5.576, 8.197, 24.64], [3.205, 3.348, 17.551], [3.857, 3.704, 22.436], [4.11, 7.738, 15.188], [0.399, 1.346, 22.206], [3.832, 9.383, 25.356], [6.589, 9.104, 20.1], [9.08, 1.793, 24.236], [0.303, 10.633, 20.367], [9.291, 2.534, 18.395], [7.952, 0.305, 15.974], [3.84, 5.756, 23.036], [3.779, 6.326, 21.075], [2.079, 1.797, 24.218], [7.412, 3.798, 21.821], [2.068, 7.29, 22.84], [8.162, 8.423, 18.599], [3.556, 1.235, 22.144], [6.039, 6.62, 16.07], [1.973, 6.166, 19.148], [2.069, 2.905, 22.459], [5.59, 4.769, 23.533], [7.405, 6.435, 18.202], [0.319, 0.459, 24.064], [5.57, 7.289, 22.834], [3.829, 6.942, 24.777], [4.858, 7.03, 18.819], [0.325, 9.379, 25.365], [1.517, 9.2, 19.172], [7.423, 0.696, 20.176], [7.319, 9.382, 25.365], [9.795, 0.258, 14.565], [2.089, 4.767, 23.535], [0.33, 6.938, 24.783], [7.525, 1.272, 22.184], [7.345, 5.753, 23.036], [0.285, 3.865, 21.884], [0.174, 0.683, 18.125], [8.686, 1.933, 16.583], [5.578, 9.862, 23.504], [3.832, 0.373, 20.326], [0.694, 9.134, 21.494], [0.683, 4.794, 19.876], [0.502, 8.963, 17.489], [5.563, 2.843, 22.278], [2.076, 8.192, 24.645], [6.98, 6.254, 20.96], [9.328, 1.699, 20.339], [9.183, 4.328, 19.703], [9.082, 7.286, 22.838], [9.073, 9.856, 23.519], [1.886, 7.746, 20.738], [6.293, 2.648, 14.336], [4.234, 2.632, 14.481], [7.18, 4.427, 15.208], [8.981, 9.784, 19.813], [8.664, 4.351, 17.336], [2.349, 3.837, 20.409], [6.345, 3.508, 12.636], [6.96, 9.028, 14.884], [4.765, 3.598, 15.451], [5.845, 7.736, 14.613], [0.772, 7.22, 15.946], [3.686, 4.976, 19.399], [0.672, 3.305, 18.309], [7.366, 2.53, 19.135], [5.816, 7.146, 13.064], [4.148, 0.69, 18.192], [7.232, 5.148, 16.813], [4.23, 7.54, 17.14], [2.256, 2.951, 13.887], [3.856, 5.632, 17.116], [5.912, 0.954, 16.0], [6.074, 4.244, 17.692], [10.227, 6.087, 15.216], [6.983, 10.6, 18.049], [0.937, 1.677, 11.661], [2.419, 4.514, 15.102], [10.474, 4.552, 15.792], [8.65, 6.55, 15.685]]}, "run_times": ["melt and quench of 2 cells with the learned potential PET-MAD, 64 runs (172 atoms): 2,296 to 7,483 s each on 4 vCPUs (AMD EPYC, Intel Xeon).", "r²SCAN relaxation, 128 runs (172 atoms): 174 to 1,281 s each on 16 vCPUs (AMD EPYC, Intel Xeon).", "HSE06 single point, 4 runs (172 atoms): 741 to 2,002 s each on 16 vCPUs (AMD EPYC, Intel Xeon)."]}